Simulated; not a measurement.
{"formula": "Y2Ta4Zn3N3", "space_group": "C2/c", "property": "Bader charges", "method": {"name": "r²SCAN, with Bader's analysis of the density", "program": "our DFT code", "known_error": "In our tests on over 100 crystals, our DFT code's and VASP's mean charges of an element differed by 0.01 e in the median, and by about 0.3 e at most, in perchlorates, where our DFT code's match a calculation with all the electrons."}, "notes": ["A Bader charge is not an oxidation state: in a salt it's usually smaller, and in an alloy it also counts how the atoms share the space.", "Our own script averages the atoms' charges, and gives any maximum of the density on a bond between two like atoms of a non-metal or metalloid to those atoms.", "Electrons between the atoms, as in an electride, count as an atom's unless the density has a maximum there.", "The values leave out spin–orbit coupling."], "structure": {"cell": {"a": 9.571, "b": 5.523, "c": 14.013, "beta": 103.35}, "sites": [["Y", "8f", 0.0407, 0.0803, 0.883], ["Ta", "8f", 0.1103, 0.4093, 0.0802], ["Ta", "8f", 0.2264, 0.4196, 0.4199], ["Zn", "4e", 0, 0.4288, 0.25], ["Zn", "8f", 0.2451, 0.1595, 0.2511], ["N", "4c", 0.25, 0.25, 0], ["N", "8f", 0.0826, 0.2487, 0.5002]], "relaxed_in": "r²SCAN", "starting_structure": "a calculated one from the Open Quantum Materials Database"}, "values": {"mean_charges_e": {"Y": 1.65, "Ta": 1.16, "Zn": -0.8, "N": -1.85}, "mean_basin_volumes_Å3": {"Y": 14.6, "Ta": 15.3, "Zn": 19.0, "N": 11.0}}, "ground_state": {"method": "r²SCAN", "program": "our DFT code", "energy_above_hull_meV_per_atom": 148, "magnetic_order": "none"}, "run_times": {"this_property": ["Our DFT code, r²SCAN single point with Bader charges (24 atoms, 243 k-points, spin-polarised): 3.7 min on 16 vCPUs (Intel Xeon)."]}}